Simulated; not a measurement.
{"formula": "Ho5Mg24", "space_group": "I-43m", "property": "electric field gradients and quadrupole couplings", "method": {"name": "r²SCAN", "program": "our DFT code", "known_error": "In our tests on 74 crystals, 83 quadrupole couplings of various elements lay typically 10% from the measured ones, and within 25% four times in five, though small ones can be far off."}, "notes": ["The gradients are for atoms at rest. Vzz is the tensor's principal value of largest size. A coupling is the size of eQVzz/h, for the isotope's tabulated quadrupole moment Q (Stone, IAEA, INDC(NDS)-0833, 2021). A site's number counts its element's sites in the structure's order.", "In our tests on five metals of lanthanides with 4f in the core, each relaxed in both codes, our DFT code's and VASP's gradients at atoms other than the lanthanide and Pt differed by up to a quarter, and small ones and their asymmetries by more.", "Any hyperfine field from the 4f moments of Ho is left out.", "The remaining notes are on the crystal's structure and ground state.", "Ho is calculated as trivalent, with its 4f electrons held in the core, so their moment and levels are left out. Its PAW file is pslibrary's, regenerated with an added f projector that was set by agreement with VASP."], "caution": "Some of these results are doubtful; see the notes after them.", "values": {"sites": {"Ho1": {"Vzz_1e21_V_per_m2": 0.0}, "Ho2": {"Vzz_1e21_V_per_m2": null}, "Mg1": {"Vzz_1e21_V_per_m2": -0.85, "asymmetry": 0.85, "Vzz_axis": "along ⟨111⟩", "isotope": "25Mg", "quadrupole_coupling_size_MHz": 4.11, "highest_NQR_line_MHz": 1.11}, "Mg2": {"Vzz_1e21_V_per_m2": -0.55, "asymmetry": 0.46, "Vzz_axis": "at 30° to its shortest bond (to Mg)", "isotope": "25Mg", "quadrupole_coupling_size_MHz": 2.63, "highest_NQR_line_MHz": 0.759}}}, "structure": {"cell": {"a": 11.207}, "sites": [["Ho", "2a", 0, 0, 0], ["Ho", "8c", 0.1867, 0.1867, 0.1867], ["Mg", "24g", 0.0901, 0.0901, 0.7188], ["Mg", "24g", 0.1436, 0.1436, 0.4674]], "relaxed_in": "r²SCAN", "starting_structure": "a calculated one from the Materials Project"}, "ground_state": {"method": "r²SCAN", "program": "our DFT code", "energy_above_hull_meV_per_atom": 4, "magnetic_order_without_4f_moments": "none"}, "notes_on_the_results": {"notes": ["In 10²¹ V/m², Vzz comes out as +0.52 (asymmetry 0.00) at Ho2. That isn't given as a value, since the 4f electrons are frozen as a round shell, which leaves out their own gradient.", "Where the asymmetry is near 1, Vzz's sign and axis say little."]}, "run_times": {"this_property": ["Our DFT code, r²SCAN single point with electric field gradients, 2 runs (29 atoms): 14 s (5×5×5 k-mesh) and 24 s (6×6×6 k-mesh) on 16 vCPUs (Intel Xeon)."]}}